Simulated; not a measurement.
{"formula": "Al1.958Lu0.042O3", "space_group": "R-3c", "property": "random alloy", "of": {"alloy": "(Al1-xLux)2O3", "x": 0.021}, "method": {"name": "r²SCAN on a special quasirandom cell of 120 atoms, at 0 K and without the entropy of mixing; the gap is HSE06's without spin–orbit coupling, self-consistent on one k-point, plus what a dense mesh adds in the end members, and with degenerate band edges averaged", "program": "The DFT code, and icet 4.0 for the arrangement"}, "notes": ["In our tests two codes' mixing energies differed by up to 1.3 meV per atom, which here would be 0.16 eV in the interaction parameter.", "The cell holds a single Lu atom, so it shows an isolated impurity and no clusters.", "The distances are means over each shared site's 6 nearest atoms.", "The formation energy is relative to fcc Al, hcp Lu (ferromagnetic in r²SCAN, unlike the real metal; the moments lower that metal by about 25 meV per Lu atom) and O₂ molecules."], "values": {"band_gap_eV": 7.89, "band_gap_with_spin_orbit_eV": 7.55, "gap_type": "direct", "valence_top_at": "Γ", "conduction_bottom_at": "Γ", "bowing_at_this_x_eV": 8.41, "bowing_with_spin_orbit_eV": 24.95, "end_members_gaps_in_this_structure_eV": {"Al2O3": 8.1, "Lu2O3": 5.9}, "mixing_energy_meV_per_atom": 15.6, "interaction_parameter_eV_per_shared_site": 1.917, "formation_energy_eV_per_atom": -3.303, "density_g_per_cm3": 4.18, "volume_Å3_per_atom": 8.6, "volume_above_vegards_law_percent": 0.1, "mean_nearest_neighbour_distances_Å": {"Al–O": 1.92, "Lu–O": 2.14}}, "structure": {"cell": {"a": 4.782, "c": 13.023}, "sites": [[{"Al": 0.979, "Lu": 0.021}, "12c", 0, 0, 0.1476], ["O", "18e", 0.3058, 0, 0.25]], "relaxed_in": "r²SCAN", "starting_structure": "one between the relaxed Al2O3 and Lu2O3, both begun in the structure of Al2O3, which is a measured one from the Crystallography Open Database"}, "ground_state": {"method": "r²SCAN", "program": "dft", "energy_above_hull_meV_per_atom": 19}, "notes_on_the_results": {"notes": ["The gap with spin–orbit coupling is HSE06's, less the 0.34 eV that the coupling takes from r²SCAN's gap in this cell.", "Among measured and predicted phases the hull is of Al2O3 (R-3c) and Lu3Al5O12 (Ia-3d), and lies 3 meV per atom below the end members in this structure, from which the mixing energy is taken.", "The structure is the supercell's average, in Al2O3's symmetry, and the atoms lie up to 0.28 Å from its sites. A learned potential took the relaxation's first steps, and DFT finished it."], "on_the_method": {"known_error": "In our tests on 19 crystals other than halides to which it gave over 6 eV, HSE06 missed the measured gap, mostly an edge of absorption, by 0.65 eV on average, and was usually too narrow."}}, "run_times": {"this_property": ["r²SCAN single point, 3 runs (10 atoms): from 3 s (100 k-points, spin-polarised) to 6 s (448 k-points) on 4 vCPUs, summing to 14 s.", "r²SCAN relaxation (10 atoms, 100 k-points, 5 steps): 5 s on 4 vCPUs (Intel Xeon 6975P-C).", "r²SCAN single point with band energies, 2 runs (10 atoms, 100 k-points): 2 s (bands at 3 k-points) and 6 s (bands at 101 k-points) on 4 vCPUs (Intel Xeon 6975P-C).", "The learned potential PET-MAD, first guess at the structure, which DFT may not use (10 atoms): 11 s on 4 vCPUs (AMD EPYC).", "r²SCAN single point, 4 runs (10 atoms): from 6 s (4×4×4 k-mesh, spin-polarised) to 9 s (7×7×7 k-mesh) on 4 vCPUs (AMD EPYC), summing to 30 s.", "r²SCAN relaxation, 3 runs (10 atoms): from 4 s (50 k-points, 2 steps) to 10 s (50 k-points, 7 steps) on 4 vCPUs (AMD EPYC), summing to 21 s.", "r²SCAN relaxation (120 atoms, 2×2×2 k-mesh, 4 steps): 17 s on 16 vCPUs (AMD EPYC).", "r²SCAN single point with band energies, 4 runs (10 atoms): from 4 s (4×4×4 k-mesh, bands at 3 k-points) to 7 s (4×4×4 k-mesh, bands at 60 k-points) on 4 vCPUs (AMD EPYC), summing to 20 s.", "r²SCAN single point with band energies (120 atoms, 1 k-point, bands at 1 k-point): 5 s on 16 vCPUs (AMD EPYC).", "The learned potential PET-MAD, relaxations of the shaken end members, with the choice of their supercell (120 atoms): 42 s on 4 vCPUs (Intel Xeon).", "HSE06 single point with band energies, 4 runs (10 atoms, bands at 2 k-points): from 9 s (4×4×4 k-mesh) to 36 s (12 k-points) on 16 vCPUs, summing to 71 s.", "icet and the learned potential PET-MAD, search for a special quasirandom structure, and its relaxation to start DFT from (120 atoms): 44 s on 4 vCPUs (Intel Xeon).", "r²SCAN+SOC single point with band energies, 2 runs (10 atoms, 12 k-points, bands at 2 k-points): 7 to 8 s each on 4 vCPUs (AMD EPYC).", "r²SCAN+SOC single point with band energies (120 atoms, 1 k-point, bands at 1 k-point): 42 s on 16 vCPUs (Intel Xeon).", "HSE06 single point with unfolded bands (120 atoms, 1 k-point, bands at 1 k-point): 3.3 min on 16 vCPUs (Intel Xeon).", "Together these used 1.7 vCPU-hours.", "Its runs, timed or not, include those on its pure end members."]}}